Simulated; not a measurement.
{"formula": "BaYB12", "space_group": "P4/mmm", "property": "electric field gradients and quadrupole couplings", "method": {"name": "r²SCAN", "program": "dft", "known_error": "In our tests on 74 crystals, 83 quadrupole couplings of various elements lay typically 10% from the measured ones, and within 25% four times in five, though small ones can be far off."}, "notes": ["The gradients are for atoms at rest. Vzz is the tensor's principal value of largest size. A coupling is the size of eQVzz/h, for the isotope's tabulated quadrupole moment Q (Stone, IAEA, INDC(NDS)-0833, 2021). A site's number counts its element's sites in the structure's order."], "caution": "Some of these results are doubtful; see the notes after them.", "values": {"sites": {"Ba": {"Vzz_1e21_V_per_m2": 0.2, "asymmetry": 0.0, "isotope": "137Ba", "quadrupole_coupling_size_MHz": 1.13, "highest_NQR_line_MHz": 0.564}, "Y": {"Vzz_1e21_V_per_m2": -0.43, "asymmetry": 0.0}, "B1": {"Vzz_1e21_V_per_m2": -0.83, "asymmetry": 0.0, "Vzz_axis": "along c (towards a neighbouring B)", "isotope": "11B", "quadrupole_coupling_size_MHz": 0.817, "highest_NQR_line_MHz": 0.408}, "B2": {"Vzz_1e21_V_per_m2": -1.3, "asymmetry": 0.0, "Vzz_axis": "along c (towards a neighbouring B)", "isotope": "11B", "quadrupole_coupling_size_MHz": 1.27, "highest_NQR_line_MHz": 0.637}, "B3": {"Vzz_1e21_V_per_m2": -1.09, "asymmetry": 0.05, "Vzz_axis": "at right angles to c (towards a neighbouring B)", "isotope": "11B", "quadrupole_coupling_size_MHz": 1.07, "highest_NQR_line_MHz": 0.534}}}, "structure": {"cell": {"a": 4.171, "c": 8.353}, "sites": [["Ba", "1a", 0, 0, 0], ["Y", "1b", 0, 0, 0.5], ["B", "2h", 0.5, 0.5, 0.1048], ["B", "2h", 0.5, 0.5, 0.4023], ["B", "8t", 0.2015, 0.5, 0.2564]], "relaxed_in": "r²SCAN", "starting_structure": "a calculated one, made by putting other elements into a structure from the Materials Project or the Crystallography Open Database and relaxing it with the learned potential PET-OMat"}, "ground_state": {"method": "r²SCAN", "program": "dft", "energy_above_hull_meV_per_atom": 0, "magnetic_order": "none"}, "notes_on_the_results": {"notes": ["By Löwdin's projections, B1's p orbital along the axis of Vzz holds 0.89 electrons, and the two across it 0.77 each on average; B2's p orbital along the axis of Vzz holds 0.94 electrons, and the two across it 0.79 each on average; B3's p orbital along the axis of Vzz holds 0.92 electrons, and the two across it 0.78 each on average. These counts move charge from anions to cations, so they compare only between sites with like neighbours, and to about 0.03 electron. In our tests an imbalance of under 0.2 electron followed the gradient poorly.", "At Ba and Y, a coarser mesh of k-points may change the gradient by up to a quarter, or by 0.04 × 10²¹ V/m² where it is small."]}, "run_times": {"this_property": ["r²SCAN single point with electric field gradients (14 atoms, 1,210 k-points): 6 s on 16 vCPUs (AMD EPYC).", "r²SCAN single point with electric field gradients (14 atoms, 576 k-points): 9 s on 4 vCPUs (AMD EPYC).", "r²SCAN single point (14 atoms, 576 k-points): 15 s on 4 vCPUs (AMD EPYC).", "Together these used 3.2 vCPU-minutes."]}}